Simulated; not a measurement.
{"formula": "La2Ni4InSn3", "space_group": "P-4m2", "property": "optical response and colour of a metal", "method": {"name": "r²SCAN", "program": "dft", "known_error": "In our tests on 21 metals, its reflectance near 633 nm missed the measured one by 4 percentage points in the median, but by 19 to 28 in copper, TiN and AuAl₂, and in an earlier test by 38 in VN."}, "notes": ["The spectrum is that of independent particles, without local fields or spin–orbit coupling. The free electrons' damping isn't calculated, but taken as 0.1 eV. The transitions between bands are smeared by 0.1 eV, and their lifetimes, which would smooth peaks and dips, are left out.", "A reflectance is a flat surface's at normal incidence, and the colour is that of its mirror reflection in daylight. They and ε are means over polarisations. The film is free-standing and has that mean ε, and the sunlight is AM1.5G. The sphere is far smaller than the wavelength, and a value for a range is a mean over photon energy.", "r²SCAN misplaces the f levels of La, so the transitions from or to them are unreliable.", "The lowest plasmon is taken as the first energy at which ε₁ rises through zero with an ε₂ under 2, or under 5 if that zero is sharp. The strongest peak of energy loss can lie far higher. Over 8 eV ε₁ often grazes zero, so the plasmon can be many eV wide, and another zero could have counted. Its energy hasn't been tested against measurement."], "structure": {"cell": {"a": 4.46, "c": 10.227}, "sites": [["La", "2g", 0, 0.5, 0.2394], ["Ni", "1a", 0, 0, 0], ["Ni", "1b", 0.5, 0.5, 0], ["Ni", "2g", 0, 0.5, 0.6311], ["In", "1c", 0.5, 0.5, 0.5], ["Sn", "1d", 0, 0, 0.5], ["Sn", "2g", 0, 0.5, 0.877]], "relaxed_in": "r²SCAN", "starting_structure": "a calculated one from the Alexandria database"}, "values": {"unscreened_plasma_energy_of_free_electrons_eV": 4.1, "least_unscreened_plasma_energy_over_polarisations_eV": 3.4, "polarisation_of_plasmon_and_onset": "across c", "lowest_plasmon_eV": 13.08, "interband_onset_eV": null, "reflectance_percent": {"450 nm": 40, "550 nm": 43, "633 nm": 48, "650 nm": 49}, "permittivity_at_633_nm": {"ε1": -1.6, "ε2": 13}, "interband_ε2": {"0.5 eV": 61, "0.75 eV": 26, "1 eV": 21, "1.25 eV": 16, "1.5 eV": 15, "2 eV": 12, "3 eV": 8.9, "5 eV": 7.6}, "plasmonic_quality_−ε1/ε2_at_633_nm": 0.13, "colour_CIELAB": {"L*": 72, "a*": 3, "b*": 5, "C*": 5}, "sunlight_absorbed_by_an_opaque_piece_percent": 44, "daylight_through_a_10_nm_film_percent": 38, "width_of_hyperbolic_range_eV": 0.0, "absorption_of_a_small_sphere_in_water_um2_per_um3": {"400 to 700 nm": 21, "700 to 1350 nm": 8.0}, "mean_interband_ε2_from_800_to_2500_nm": 24}, "ground_state": {"method": "r²SCAN", "program": "dft", "energy_above_hull_meV_per_atom": 0, "magnetic_order": "none"}, "notes_on_the_results": {"notes": ["The free electrons' plasma energy is 4.10 eV (4.4 across c and 3.4 along c). The plasmon is given for light polarised across c, where the crystal conducts best. That polarisation's ε₁ first rises through zero at 2.46 eV, but with an ε₂ of 10 that is too damped to count as a plasmon. The lowest zero that is sharp, or has little loss, is the plasmon at 13.08 eV.", "Up to 8 eV, the mean ε₂ of the transitions between bands has a local peak of 12 at 3.8 eV. For light polarised across c, the ε₂ of the transitions between bands is already over 1 at 0.3 eV, the lowest energy that is looked at, so no onset is given. A clear window, in which it stays under 1 just above the plasmon, is looked for only where the plasmon lies under 5 eV.", "At 633 nm, by axis, ε is −2.1 + 15i across c and −0.71 + 8.3i along c. Depending on the polarisation, it reflects 52% across c and 41% along c, a contrast of 11 points.", "Between 0.5 and 5 eV, a small sphere of it in water absorbs with its most prominent peak at 3.01 eV, where its cross-section for each volume is 26 μm² per μm³ and ε is 1.6 + 8.5i for the polarisation that absorbs most. By 5 eV that cross-section has risen further, to 63. The sphere's plasmon needs ε₁ near −3.5 and a small ε₂.", "From 5.35 eV to 5.80 eV, ε₁ is negative for one polarisation and positive for another, and that is the widest of several such stretches. But to count as hyperbolic it has to be larger in size than ε₂ in both, and no such range is 0.05 eV wide. Within that stretch it comes nearest at 5.64 eV, where ε is 0.69 + 7.9i across c and −2.0 + 9.0i along c."]}, "run_times": {"this_property": ["r²SCAN single point with independent-particle optics (10 atoms, 294 k-points, 147-point k-mesh for the optics, 181 bands, k·p interpolation between the k-points): 2.3 min on 4 vCPUs (AMD EPYC)."]}}